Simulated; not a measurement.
{"formula": "Ce2SnBr8", "space_group": "C2/m", "property": "magnetic ground state among collinear orders", "method": {"name": "r²SCAN+rVV10", "program": "dft", "known_error": "On compounds of Ce, Yb and the actinides in our tests, it told rightly whether a magnet has a net moment or is an antiferromagnet in 29 of 41, and gave moments to 30 of 43 that have no magnetic order. Its competing phases and elements may have used any of our builds. Put on one zero, their energies agreed within 0.13 meV per atom in nine of ten, but about one magnetic run in fifty ended in another state."}, "notes": ["The moments are spins alone, and a site's is that within a sphere whose radius is about 0.4 of its atom's shortest bond.", "The values with spin–orbit coupling rest on a further run, with no atom moved and the spins started along c. All the others leave it out. A small change in Ce's spin doesn't show that the coupling matters little.", "r²SCAN leaves the 4f electron of trivalent Ce at the Fermi level, which can make an insulator a metal. A partly filled 4f shell has several states in r²SCAN, and a calculation can end in one that is up to 0.1 eV per atom above the lowest.", "The moment on Ce is the spin alone, without the orbital moment, which opposes the spin and is usually larger."], "caution": "Some of these results are doubtful; see the notes after them.", "values": {"magnetic_order": "antiferromagnetic", "kind_of_order_is_decided_in_this_method": false, "net_moment_μB_per_formula_unit": 0.0, "site_moments_μB": {"Ce": [1.0, -1.0]}, "with_spin_orbit": {"sizes_of_spin_moments_μB": {"Ce": 0.99}}, "without_it_on_the_same_k_points": {"sizes_of_spin_moments_μB": {"Ce": 1.0}}, "list_of_orders": [{"order": "the ground state's order (spins opposed in all of the Ce–Ce pairs at 4.19 Å, half at 5.10 Å, half at 6.85 Å and all at 7.49 Å)", "energy_meV_per_magnetic_atom": -142}, {"order": "spins opposed in all of the Ce–Ce pairs at 4.19 Å, half at 5.10 Å, half at 6.85 Å and none at 7.49 Å", "energy_meV_per_magnetic_atom": -142}, {"order": "spins opposed in none of the Ce–Ce pairs at 4.19 Å, none at 5.10 Å, none at 6.85 Å and all at 7.49 Å", "energy_meV_per_magnetic_atom": 0.0}, {"order": "parallel spins", "energy_meV_per_magnetic_atom": 0}]}, "structure": {"cell": {"a": 21.665, "b": 4.215, "c": 7.72, "beta": 91.18}, "sites": [["Ce", "4i", 0.3397, 0, 0.6693], ["Sn", "2a", 0, 0, 0], ["Br", "4i", 0.1093, 0, 0.5464], ["Br", "4i", 0.1382, 0, 0.0411], ["Br", "4i", 0.2631, 0, 0.3131], ["Br", "4i", 0.4819, 0, 0.7376]], "relaxed_in": "r²SCAN+rVV10", "starting_structure": "a calculated one from the Alexandria database"}, "ground_state": {"method": "r²SCAN+rVV10", "program": "dft", "energy_above_hull_meV_per_atom": 38}, "notes_on_the_results": {"notes": ["By their coarse meshes of k-points, the list's energies can be several meV off.", "The magnetic order is undecided, since the states that were compared may fill their orbitals differently. The values are for the one that ends lowest. Spins are opposed in all of the Ce–Ce pairs at 4.22 Å and in half at 5.10 Å. The spins form (110) layers 1.3 to 2.8 Å apart, two up and two down.", "This is the lowest state found from 16 collinear starts. The list's distances and energies, per Ce, are from rougher runs with fewer k-points, on the structure relaxed from parallel spins. With the two compared states relaxed and with the full k-points, this state lies 144 meV per Ce below parallel spins. The list leaves out further states, from 0.0 up.", "In our runs on such 4f spins, the parallel order and the best opposed one mostly lie within a few meV, so a difference this large probably comes from another filling of the 4f orbitals. So the order is in doubt.", "In its magnetic order, a distortion shifts atoms by up to 0.01 Å, which is averaged out in the structure that is given.", "Beside the open 4f shell of trivalent Ce, the gap in r²SCAN+rVV10 usually opens at the 4f levels, and one of this size was typically a third of HSE06's in our tests."]}}